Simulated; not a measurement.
{"property": "formation energy and charge levels of a defect in a 2D semiconductor or insulator", "host": "monolayer PtSe₂ (1T)", "formula": "PtSe2", "defect": "the atoms of NH₂ on a site of Se", "symbol": "NH₂_Se", "series": ["Groups on a site of Se, in monolayer PtSe₂, with what is put in changing", "Monolayers with NH₂ on the site of an anion, with the host changing"], "method": "Plane-wave PAW DFT in our DFT code, on a free-standing monolayer that repeats only in its plane, with no symmetry and no vibrations. r²SCAN+rVV10 made 78 rough relaxations in a cell of 36 sites at one k-point, from different sites, remade bonds, random moves and net spins, and from the lowest neutral shapes among 120 relaxations in a learned potential. The search had no starts from the learned potential PET-MAD. In 3,051 other cases its starts gave a neutral form over 0.1 eV (4% of a typical gap) below the other first starts' in 1.0%, and such a form of another defect in 2.4%. That test covered only neutral states. r²SCAN+rVV10 relaxed the lowest few at each charge in the main cell of 75 sites at Γ, and HSE06, which has no dispersion here, relaxed the lowest few of those, and each charge's shape at the next. r²SCAN+rVV10 also tried HSE06's lowest. rev-vdW-DF2 relaxed only r²SCAN+rVV10's lowest, or failing that HSE06's. Each of these three functionals has its own lattice, which is held. Forces were brought under 0.025 eV/Å. The charges from −2 to +2 were tried. The screened hybrid is a single point on HSE06's structure. It is r²SCAN with a share of exact exchange that follows the sheet's calculated screening, from 6% at short range to 100% at long range. Spin–orbit coupling is only in the values that name it, which are single points with any moment along the normal. Each listed charge's lowest state in the main cell was tested by our DFT code's search for lower electronic states. A charged cell is corrected to a lone defect by our own form of the dielectric-slab correction (after Komsa and others, Phys. Rev. X 4, 031044), with r²SCAN+rVV10's static polarisabilities and the far atoms' potentials.", "lab_check_and_known_error": "This kind missed its lab check for levels, sites and ionisation energies, and passed it for the type of doping. The levels were measured by tunnelling in Mo and W dichalcogenides on substrates, while these sheets are free, and are themselves uncertain by 0.1 to 0.35 eV. With spin–orbit shifts added, HSE06's one-electron levels missed 21 measured depths by 0.30 eV on average (14% of the gap, against a mark of 10%), mostly by being shallower, and ordered 87% of clearly different pairs rightly. Its charge transition levels missed 12 by 0.29 eV (15%), the screened hybrid's by 0.27 (14%), and both ordered only 55% rightly. HSE06 had the measured type of doping in 24 of 26 cases, and the site, shape or spin in 10 of 14, some of them measured on thicker crystals, and two hosts' ionisation energies missed by 3% on average. Before doubtful measurements were set aside those were 25 of 29, 10 of 15 and, for three hosts, 6%. No formation energy was checked against a measurement. In r²SCAN+rVV10, and mostly in Mo and W dichalcogenides, a cell about twice as large moved formation energies and levels by 0.02 eV on average (under 1% of the mean energy or gap), though a shallow carrier's can move by 0.2. In that functional VASP repeated 49 formation energies to 0.02 eV on average (0.7% of their mean size), and 99 levels to under 0.01 eV (0.3% of the gap). In 59 cases from across this kind, a search with three times the starts found an HSE06 state that was over 0.1 eV lower (4% of a typical gap) at 10 of 195 charges, by up to 0.85 eV, though at none in a Mo or W dichalcogenide.", "definitions": "A defect counts as named while its guests stay near their sites and no other atom leaves its own by most of a bond. Other defects of the same atoms, such as swaps, weren't searched in full. Charge transition levels are thermodynamic, between the lowest shapes and spins found at each charge, and include the weakly screened energy of charging a sheet in vacuum. Of the band gaps, only the screened hybrid's and G₀W₀'s have that energy too, so a level just beyond another method's edge (a negative depth) can be inside a free sheet's gap. The screened hybrid's depths can be a few tenths of an eV too large, as its gap is mostly wider than G₀W₀'s and lacks spin–orbit coupling. A substrate or a dielectric would narrow the gap, and make donors and acceptors shallower. A carrier spreads over the cell if its mean weight on the outer half of the atoms is over 60% of that on all. A charge that is only such a carrier isn't counted, and a method that doesn't hold a charge has no value for its levels. A defect that is positive at mid-gap acts as a donor, and one that is negative as an acceptor, while a neutral one may still be a deep trap. There two charges are given where a level lies within 0.1 eV, and a neutral defect's spread carrier counts as given up. The screening length is 2π times the in-plane polarisability. One-electron levels are Kohn–Sham eigenvalues above that method's valence band, aligned by the far atoms with no charge correction. They're among the ten bands on either side of the last filled one, less those that spread over the cell. Without spin or spin–orbit coupling each holds two electrons. HSE06's solid reservoirs have r²SCAN+rVV10's cells, which are scaled to its own minimum unless they hold layers, chains or molecules. In a limit that is rich in one of the host's elements, the monolayer sets the other's, and no further compound is considered. A method in which the monolayer is unstable against its elements has no such limits. Heights count from the bent sheet, and nearest atoms are in Å from the defect's middle, with z along the normal. Moments are Hirshfeld's. A small v is a vacancy.", "notes": ["HSE06 suits metals poorly, so its formation energies that rest on metallic Pt are less sure, though the levels don't rest on that. In HSE06, r²SCAN+rVV10 and rev-vdW-DF2 that metal has a cohesion of about 4.9, 6.1 and 5.9 eV an atom.", "At the charge +2, r²SCAN+rVV10 didn't hold a further hole at the defect.", "At the charge -2, r²SCAN+rVV10 didn't hold a further electron at the defect."], "host_values": {"lattice_constants_Å": {"HSE06": [3.692], "r²SCAN+rVV10": [3.684], "rev-vdW-DF2": [3.719]}, "bonds_in_HSE06_Å": {"Pt–Se": [2.5]}, "band_gap_eV": {"HSE06": 1.98, "screened hybrid": 2.47, "r²SCAN+rVV10": 1.57, "rev-vdW-DF2": 1.3, "r²SCAN+rVV10 with spin–orbit coupling": 1.4, "G₀W₀ from r²SCAN, on HSE06's structure": 2.35}, "valence_band_from_the_vacuum_eV": {"HSE06": -6.13, "screened hybrid": -6.44, "r²SCAN+rVV10": -5.95, "rev-vdW-DF2": -5.86, "r²SCAN+rVV10 with spin–orbit coupling": -5.75}, "static_screening_length_in_r²SCAN+rVV10_Å": 45.9, "formation_energy_eV_per_formula_unit": {"HSE06": -1.55, "r²SCAN+rVV10": -1.06, "rev-vdW-DF2": -0.88}}, "formation_energy_when_neutral_eV": {"from N₂ gas, H₂ gas and solid Se (P3_121)": {"HSE06": 0.87, "r²SCAN+rVV10": 0.69, "rev-vdW-DF2": 0.76}, "on the two limits": "They are lower bounds, since a guest's own compounds with the host's elements may form first, which can raise them by several eV.", "Pt-rich, with N from N₂ gas and H from H₂ gas": {"HSE06": 0.1, "r²SCAN+rVV10": 0.16, "rev-vdW-DF2": 0.32}, "Se-rich, with N from N₂ gas and H from H₂ gas": {"HSE06": 0.87, "r²SCAN+rVV10": 0.69, "rev-vdW-DF2": 0.76}}, "charge_with_the_Fermi_level_at_mid_gap": {"HSE06": "0", "screened hybrid": "0", "r²SCAN+rVV10": "0", "rev-vdW-DF2": "0"}, "charges_stable_within_the_gap": {"HSE06": [1, 0, -1], "screened hybrid": [1, 0, -1]}, "charge_transition_levels": [{"transition": "(+1/0)", "from_the_vacuum_eV": {"HSE06": -5.77, "screened hybrid": -5.78, "r²SCAN+rVV10": -5.74, "rev-vdW-DF2": -5.7, "r²SCAN+rVV10 with spin–orbit coupling": -5.71}, "above_the_valence_band_eV": {"HSE06": 0.36, "screened hybrid": 0.66, "r²SCAN+rVV10": 0.21, "rev-vdW-DF2": 0.16, "r²SCAN+rVV10 with spin–orbit coupling": 0.04}, "below_the_conduction_band_eV": {"HSE06": 1.62, "screened hybrid": 1.81, "r²SCAN+rVV10": 1.36, "rev-vdW-DF2": 1.14, "r²SCAN+rVV10 with spin–orbit coupling": 1.35}}, {"transition": "(0/-1)", "from_the_vacuum_eV": {"HSE06": -4.51, "screened hybrid": -4.51, "r²SCAN+rVV10": -4.51, "rev-vdW-DF2": -4.64, "r²SCAN+rVV10 with spin–orbit coupling": -4.46}, "above_the_valence_band_eV": {"HSE06": 1.62, "screened hybrid": 1.93, "r²SCAN+rVV10": 1.44, "rev-vdW-DF2": 1.22, "r²SCAN+rVV10 with spin–orbit coupling": 1.29}, "below_the_conduction_band_eV": {"HSE06": 0.36, "screened hybrid": 0.54, "r²SCAN+rVV10": 0.13, "rev-vdW-DF2": 0.08, "r²SCAN+rVV10 with spin–orbit coupling": 0.11}}], "agreement_of_the_methods": "HSE06, r²SCAN+rVV10 and rev-vdW-DF2 agree on the sign of the formation energy from the elements, and span 0.18 eV, or 21% of the largest. HSE06, screened hybrid, r²SCAN+rVV10 and rev-vdW-DF2 agree on its charge at mid-gap. From the vacuum, the 4 functionals' (+1/0) levels span 0.08 eV, or 4% of HSE06's gap. From the vacuum, the 4 functionals' (0/-1) levels span 0.13 eV, or 7% of HSE06's gap.", "states": [{"charge": 1, "method": "HSE06", "net_spin_μB": 0, "structure": "One N lies 0.12 Å inwards and 0.59 Å sideways from a site of Se, with 2 H at 1.02 Å and 2 Pt at 2.16 Å. From it, that site's other neighbours are 1 Pt at 3.10 Å. One H lies 0.27 Å outwards and 0.35 Å sideways from a site of Se, with 1 N at 1.02 Å. One H lies 0.71 Å outwards and 1.18 Å sideways from a site of Se, with 1 N at 1.02 Å.", "Bader_charges_e": ["N -1.02", "H +0.36", "H +0.38"], "one_electron_levels_in_the_gap_eV": {"HSE06": ["1.05: empty, 57% on Se, 36% on Pt, 6% on H"], "r²SCAN+rVV10 with spin–orbit coupling": ["0.48 (×2): empty"]}, "charge_correction_eV": 0.75, "nearest_atoms": ["N 0.10 -0.06 1.19", "H -0.71 0.41 1.58", "H 0.61 -0.35 2.02", "Pt 1.43 1.20 0.06", "Pt -0.32 -1.84 0.06", "Pt -2.33 1.35 -0.12", "Se 3.32 0.20 1.32", "Se 1.48 -2.98 1.32", "Se 1.51 -0.87 -1.32", "Se -0.39 2.32 -1.29", "Se -2.21 -0.82 -1.29", "Se -2.28 3.40 1.26", "Se -4.08 0.27 1.26", "Se 1.40 3.37 1.35", "Se -2.22 -2.90 1.35", "Pt 3.33 -1.92 0.01"]}, {"charge": 0, "method": "HSE06", "net_spin_μB": 1, "structure": "One N lies 0.17 Å inwards and 0.59 Å sideways from a site of Se, with 2 H at 1.02 Å and 2 Pt at 2.14 Å. From it, that site's other neighbours are 1 Pt at 3.10 Å. One H lies 0.07 Å outwards and 0.40 Å sideways from a site of Se, with 1 N at 1.02 Å. One H lies 0.72 Å outwards and 1.08 Å sideways from a site of Se, with 1 N at 1.02 Å.", "largest_moments_μB": ["Se 0.39", "Pt 0.34"], "Bader_charges_e": ["N -1.01", "H +0.38", "H +0.38"], "one_electron_levels_in_the_gap_eV": {"HSE06": ["0.35: up, filled, 66% on Se, 29% on Pt, 5% on H", "1.61: down, empty, 55% on Se, 37% on Pt, 7% on H"], "r²SCAN+rVV10 with spin–orbit coupling": ["0.32: filled", "1.01: empty"]}, "nearest_atoms": ["N 0.14 -0.08 1.15", "H -0.72 0.41 1.37", "H 0.57 -0.33 2.04", "Pt -0.26 -1.87 0.05", "Pt 1.49 1.16 0.05", "Pt -2.31 1.33 -0.11", "Se 1.55 -3.00 1.33", "Se 3.38 0.15 1.33", "Se 1.57 -0.91 -1.33", "Se -0.35 2.27 -1.26", "Se -2.14 -0.84 -1.26", "Se -2.28 3.40 1.24", "Se -4.08 0.27 1.24", "Se 1.43 3.33 1.34", "Se -2.16 -2.90 1.34", "Pt 3.39 -1.96 0.00"]}, {"charge": -1, "method": "HSE06", "net_spin_μB": 0, "structure": "One N lies 0.21 Å inwards and 0.58 Å sideways from a site of Se, with 2 H at 1.02 Å and 2 Pt at 2.12 Å. From it, that site's other neighbours are 1 Pt at 3.06 Å. One H lies 0.12 Å inwards and 0.45 Å sideways from a site of Se, with 1 N at 1.03 Å. One H lies 0.72 Å outwards and 0.98 Å sideways from a site of Se, with 1 N at 1.02 Å.", "Bader_charges_e": ["N -1.02", "H +0.40", "H +0.37"], "one_electron_levels_in_the_gap_eV": {"HSE06": ["0.91: filled, 65% on Se, 28% on Pt, 5% on H"], "r²SCAN+rVV10 with spin–orbit coupling": ["0.11 (×2): filled", "0.83 (×2): filled"]}, "charge_correction_eV": 0.71, "nearest_atoms": ["N 0.18 -0.11 1.09", "H -0.71 0.41 1.17", "H 0.52 -0.30 2.03", "Pt -0.20 -1.91 0.04", "Pt 1.55 1.12 0.04", "Pt -2.25 1.30 -0.11", "Se 1.64 -0.95 -1.34", "Se 1.62 -3.02 1.34", "Se 3.43 0.11 1.34", "Se -0.30 2.22 -1.25", "Se -2.07 -0.85 -1.25", "Se -2.26 3.37 1.19", "Se -4.04 0.27 1.19", "Se 1.47 3.28 1.33", "Se -2.11 -2.92 1.33"], "next_states_found": [{"higher_by_eV": {"HSE06": 1.34}, "net_spin_μB": 0, "structure": "One N lies 0.63 Å inwards and 0.11 Å sideways from a site of Se, with 1 H at 1.02 Å and 3 Pt at 2.12 (×2) and 2.16 Å. One H lies 0.98 Å from the sheet's middle plane, leaning from its nearest atom, with 1 Pt at 1.61 Å. One H lies 0.38 Å outwards and 0.16 Å sideways from a site of Se, with 1 N at 1.02 Å. Of the host's atoms, these have drawn apart: Pt–Se from 2.50 to 3.42 Å. The sheet bends by 0.2 Å across the cell."}]}], "lowest_neutral_shapes_of_the_search": [{"method": "r²SCAN+rVV10, roughly, in the small cell", "above_the_lowest_eV": 0.0, "net_spin_μB": 1, "structure": "One N lies 0.19 Å inwards and 0.58 Å sideways from a site of Se, with 2 H at 1.02 Å and 2 Pt at 2.15 Å. From it, that site's other neighbours are 1 Pt at 3.06 Å. One H lies 0.06 Å outwards and 0.41 Å sideways from a site of Se, with 1 N at 1.02 Å. One H lies 0.70 Å outwards and 1.09 Å sideways from a site of Se, with 1 N at 1.02 Å."}, {"method": "r²SCAN+rVV10, roughly, in the small cell", "above_the_lowest_eV": 1.48, "net_spin_μB": 1, "structure": "One N lies 0.62 Å inwards and 0.08 Å sideways from a site of Se, with 1 H at 1.02 Å and 3 Pt at 2.13 (×2) and 2.17 Å. One H lies 1.21 Å from the sheet's middle plane, bridging two atoms, with 1 Se at 1.62 Å and 1 Pt at 1.77 Å. One H lies 0.40 Å outwards and 0.13 Å sideways from a site of Se, with 1 N at 1.02 Å. Of the host's atoms, these have drawn apart: Pt–Se from 2.51 to 3.25 Å."}, {"method": "r²SCAN+rVV10, roughly, in the small cell", "above_the_lowest_eV": 1.54, "net_spin_μB": 1, "structure": "One N lies 0.58 Å inwards and 0.08 Å sideways from a site of Se, with 1 H at 1.02 Å and 3 Pt at 2.16 (×2) and 2.18 Å. One H lies 0.44 Å outwards and 0.11 Å sideways from a site of Se, with 1 N at 1.02 Å. One H lies 1.10 Å beyond the sheet's outer plane of atoms, leaning from its nearest atom, with 1 Se at 1.50 Å. Of the host's atoms, these have drawn apart: Pt–Se from 2.51 to 3.03 Å."}], "run_times": ["r²SCAN+rVV10 single point in our DFT code (36 atoms): 16 s on 4 vCPUs (AMD EPYC).", "r²SCAN+rVV10 rough relaxations of the search, up to eight in turn, in our DFT code, 15 runs (38 atoms): 55 to 1,200 s each on 4 vCPUs (AMD EPYC 9755).", "relaxations with a learned potential, and not DFT (38 atoms): 9 s on one shared H100.", "r²SCAN+rVV10 single point in our DFT code, 5 runs (75 to 77 atoms): 33 to 186 s each on 16 vCPUs (AMD EPYC, AMD EPYC 9755).", "r²SCAN+rVV10 relaxation in our DFT code, 10 runs (77 atoms): 122 to 310 s each on 16 vCPUs (AMD EPYC 9755, Intel Xeon 6975P-C).", "HSE06 single point in our DFT code (75 atoms): 195 s on 16 vCPUs (AMD EPYC).", "HSE06 relaxation in our DFT code, 8 runs (77 atoms): 14 to 34 s each on one H100.", "HSE06 search for a lower electronic state in our DFT code, 3 runs (77 atoms): 36 to 62 s each on one H100.", "r²SCAN+rVV10 search for a lower electronic state in our DFT code, 3 runs (77 atoms): 338 to 541 s each on 16 vCPUs (AMD EPYC 9755, Intel Xeon Platinum 8259CL).", "screened hybrid single point in our DFT code (75 atoms): 23 s on one H200.", "screened hybrid single point with a search for a lower electronic state in our DFT code, 3 runs (77 atoms): 52 to 81 s each on one H100.", "rev-vdW-DF2 single point in our DFT code (75 atoms): 33 s on 16 vCPUs (AMD EPYC).", "rev-vdW-DF2 relaxation with a search for a lower electronic state in our DFT code, 3 runs (77 atoms): 73 to 326 s each on 16 vCPUs (AMD EPYC 9755, Intel Xeon 6975P-C).", "r²SCAN+rVV10 spin–orbit single point in our DFT code (75 atoms): 12 s on one H100.", "r²SCAN+rVV10 spin–orbit single point with a search for a lower electronic state in our DFT code, 3 runs (77 atoms): 22 to 31 s each on one H100."]}